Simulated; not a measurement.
{"material": "amorphous SiO₂/largely crystalline HfO₂ with an oxide layer of 75% Nb and 25% Sn", "family": "dipole layers between amorphous silica and largely crystalline hafnia", "design": {"dopant": "Nb", "codopant": "Sn", "share": 25}, "added_cations_1e14_per_cm2": {"Nb": 5.44, "Sn": 1.81}, "method": "Learned potentials made this structure. NEP89 quenched the two films, and PET-MAD relaxed them, and then, with every mass set to 25 u, melted the middle of the stack at 5000 K, held it at 3200 K for 4.5 ps, cooled it to 1400 K in 9 ps and then to 100 K, and relaxed it. r²SCAN at 500 eV (PAW, Γ point, dipole correction) then relaxed it for up to 12 steps, towards 0.12 eV/Å. Atoms tagged 0 stayed where the potentials put them, and those tagged 2 moved as one body. The undoped stacks' and crystalline oxides' values were calculated beforehand in the DFT code, with the same PAW files. A threshold shift is the vacuum step of a blank, which is the same stack with a layer of HfO₂, less this stack's.", "check_against_measurements": "This method missed its check: for six elements, differences between mean shifts were 0.32 V off, where 0.25 was allowed and predicting no change gives 0.44. That supports a large change's direction, and not its size. The other quantities are unchecked. No measured shift was compared for Nb. No measured shift was compared for Sn.", "limits": "There is no silicon channel, gate metal or fixed charge, and the layer was put at the interface by hand. The potentials have no explicit long-range electrostatics. PET-MAD's energies favour large dipoles more than r²SCAN's do, so it probably exaggerates differences between layers. The slab's free faces can set its gap. The melt's height is fixed by an assumed volume for each oxide, which the added thickness mostly repeats.", "note": "This is one small glass. Its step scatters from glass to glass by 0.6 to 1.2 V, depending on the layer, so only the mean of many is a prediction. A state's shares are as the DFT code divides it among the atoms, and another division would give other shares.", "zero_of_the_shifts": "The blank only adds HfO₂ to HfO₂, which should shift nothing, yet its vacuum step lies 0.26 ± 0.05 V from that of the stack with no layer, for an unknown cause. So the zero of these shifts is unsure by about that much, and those from the blank were mostly more negative than the measured ones. This layer's mean shift is negative from the blank and positive from the stack with no layer, so the calculation doesn't show which way it moves a threshold.", "threshold_shift_of_all_cells_V": {"mean": -0.261, "standard_error": 0.077, "cells": 123, "mean_from_the_stack_with_no_layer": 0.012}, "r2SCAN": {"vacuum_step_hafnia_less_silica_eV": -0.609, "slab_gap_eV": 2.694, "highest_filled_state_shares": {"O": 0.96, "Si": 0.0, "Hf": 0.04, "Nb": 0.0, "Sn": 0.0}, "lowest_empty_state_shares": {"O": 0.32, "Si": 0.01, "Hf": 0.01, "Nb": 0.62, "Sn": 0.03}, "threshold_shift_V": -1.252, "largest_force_left_eV_per_angstrom": 0.088, "dopants": {"Nb": {"effective_coordination_number": 4.51, "oxygen_bond_angstrom": 1.918, "share_of_its_oxygens_on_Si": 0.27, "share_of_its_oxygens_on_Hf": 0.54}, "Sn": {"effective_coordination_number": 5.32, "oxygen_bond_angstrom": 2.059, "share_of_its_oxygens_on_Si": 0.3, "share_of_its_oxygens_on_Hf": 0.5}}, "Si_O_Si_bridges": 43, "oxygens_on_one_Si": 10, "O_O_bonds": 0}, "structure_from_the_learned_potentials": {"cell_angstrom": [10.5, 10.5, 30.0], "elements": "O O O O Si O Si O O O O O Si O O Si Si Si O Si Si O O O Si O Si O O Si O O O Si O O O O O Si Si O O Si O O O O O Si Si O O O O O O Si Si O Si O O O Si Si O O Si O O Si O Hf Hf O O O O O O O O O O O O Hf O O Hf Hf O O O Hf Hf O O Hf O Hf Hf O Hf Hf Hf Hf O O Hf O Hf O O O O O O O O O O Hf O O O O Hf Hf Hf Hf O O O O Hf O Hf O O Hf O O O O O Nb O O Nb O O Sn O O O O Nb Nb O O O O Nb Nb O O Sn O O", "tags": "010011110010000101000110111100010010000011101100100010111111000110101101212112222211122112221222111211121121112222121111211121222112122222212111111111111111111111111111111", "positions_angstrom": [[7.958, 3.794, 7.798], [6.08, 8.449, 10.181], [5.118, 6.359, 5.498], [9.864, 5.05, 6.248], [2.895, 9.721, 9.673], [1.224, 3.055, 10.207], [4.357, 3.736, 10.278], [5.107, 9.783, 12.198], [9.252, 0.925, 7.95], [0.346, 1.408, 5.817], [3.025, 9.945, 14.127], [6.62, 9.999, 7.812], [1.799, 3.466, 8.761], [5.679, 4.941, 7.587], [5.818, 0.955, 5.639], [1.361, 8.27, 11.689], [1.825, 1.175, 6.494], [5.846, 8.425, 11.789], [1.164, 7.209, 6.705], [4.845, 2.131, 6.19], [5.746, 4.946, 5.954], [5.935, 3.55, 9.84], [7.746, 2.975, 12.07], [1.703, 10.051, 6.5], [2.179, 1.956, 10.971], [4.949, 7.201, 12.424], [8.077, 6.772, 12.012], [6.933, 5.626, 11.978], [5.318, 7.782, 7.828], [0.31, 5.913, 7.279], [3.46, 8.271, 6.153], [3.67, 2.577, 11.25], [8.858, 8.914, 8.979], [5.643, 9.071, 8.761], [2.727, 8.832, 11.017], [2.117, 8.838, 8.579], [7.311, 4.863, 5.49], [4.976, 3.59, 5.438], [1.847, 2.175, 7.782], [2.095, 8.552, 6.98], [9.573, 7.548, 9.56], [0.553, 9.468, 12.482], [7.798, 0.702, 10.356], [9.296, 1.217, 6.32], [4.988, 4.426, 20.946], [3.371, 3.853, 9.016], [4.357, 10.012, 9.079], [9.771, 6.56, 8.305], [8.521, 6.792, 10.478], [6.4, 3.652, 8.271], [5.002, 7.804, 6.228], [8.697, 2.614, 5.744], [0.409, 7.707, 10.507], [8.28, 0.032, 5.771], [10.284, 0.213, 10.302], [9.187, 0.836, 12.588], [4.352, 5.117, 11.109], [8.979, 0.055, 9.324], [7.802, 1.339, 11.894], [1.862, 7.456, 13.014], [6.719, 10.214, 6.175], [3.318, 1.574, 5.916], [5.481, 2.404, 7.7], [1.275, 1.453, 12.213], [0.064, 0.398, 11.902], [8.514, 4.124, 6.302], [2.369, 0.695, 9.993], [6.064, 8.851, 5.55], [5.344, 5.636, 12.258], [7.346, 8.199, 12.39], [1.253, 4.799, 8.012], [1.182, 0.207, 17.959], [6.322, 2.405, 22.738], [9.327, 9.372, 20.335], [7.787, 2.402, 24.131], [2.72, 7.042, 18.76], [4.582, 1.989, 14.275], [1.069, 5.905, 22.741], [1.07, 9.409, 22.738], [1.072, 2.408, 22.748], [9.045, 9.418, 22.54], [3.833, 7.659, 24.497], [1.111, 9.944, 16.458], [0.941, 1.829, 18.065], [1.198, 4.571, 17.931], [6.639, 4.15, 24.56], [3.796, 9.419, 22.542], [1.492, 3.288, 19.497], [9.796, 2.545, 15.854], [3.832, 4.157, 24.508], [5.209, 7.653, 23.032], [7.792, 5.902, 24.13], [6.634, 6.037, 19.309], [1.394, 7.658, 24.55], [9.048, 2.406, 22.549], [5.203, 0.655, 23.03], [0.785, 6.535, 19.237], [6.979, 4.542, 17.412], [2.876, 7.464, 15.728], [10.453, 0.658, 23.033], [7.738, 0.19, 20.248], [6.63, 9.021, 16.832], [6.22, 9.235, 20.17], [6.645, 7.653, 24.556], [3.79, 6.019, 20.4], [4.383, 2.673, 16.198], [7.792, 9.406, 24.127], [5.955, 4.002, 19.203], [10.175, 0.64, 20.919], [5.043, 0.35, 20.62], [2.542, 5.905, 24.127], [6.319, 9.404, 22.742], [2.54, 2.406, 24.135], [9.079, 4.157, 24.504], [10.252, 7.245, 17.669], [1.388, 0.655, 24.559], [8.188, 7.261, 15.961], [6.613, 1.15, 13.025], [4.987, 7.668, 20.855], [8.258, 10.051, 16.253], [9.079, 0.654, 24.505], [0.137, 7.766, 20.73], [7.528, 3.791, 20.563], [7.843, 5.938, 20.843], [6.636, 0.655, 24.556], [3.735, 0.961, 17.012], [3.83, 0.658, 24.504], [1.391, 4.159, 24.562], [10.457, 7.658, 23.028], [8.763, 2.123, 20.403], [3.985, 6.318, 17.107], [10.456, 4.154, 23.036], [7.769, 7.96, 20.92], [9.046, 5.908, 22.544], [9.084, 7.659, 24.497], [3.799, 5.903, 22.544], [2.541, 9.41, 24.125], [3.797, 2.41, 22.55], [5.204, 4.151, 23.035], [1.932, 5.131, 20.368], [6.32, 5.901, 22.745], [8.082, 6.317, 17.818], [9.256, 5.783, 19.478], [5.645, 9.792, 15.174], [0.066, 7.987, 15.043], [9.279, 4.873, 16.718], [4.293, 5.068, 18.682], [4.088, 0.858, 18.913], [3.18, 2.292, 19.722], [2.454, 10.309, 18.9], [8.16, 3.162, 16.685], [8.385, 2.386, 18.344], [7.87, 8.404, 18.419], [9.438, 6.07, 14.898], [8.006, 4.332, 14.481], [4.218, 4.655, 16.132], [10.317, 9.917, 18.553], [5.524, 9.8, 18.334], [0.79, 3.685, 16.222], [1.888, 8.48, 14.645], [5.699, 7.229, 16.963], [5.314, 4.484, 13.429], [9.295, 6.467, 12.985], [10.338, 3.375, 20.55], [6.739, 3.257, 13.711], [4.797, 0.165, 13.865], [6.643, 2.499, 15.605], [0.659, 5.024, 14.924], [9.779, 8.945, 16.725], [2.326, 2.862, 15.777], [5.337, 2.407, 18.162]]}, "structure_after_r2SCAN": {"cell_angstrom": [10.5, 10.5, 30.0], "elements": "O O O O Si O Si O O O O O Si O O Si Si Si O Si Si O O O Si O Si O O Si O O O Si O O O O O Si Si O O Si O O O O O Si Si O O O O O O Si Si O Si O O O Si Si O O Si O O Si O Hf Hf O O O O O O O O O O O O Hf O O Hf Hf O O O Hf Hf O O Hf O Hf Hf O Hf Hf Hf Hf O O Hf O Hf O O O O O O O O O O Hf O O O O Hf Hf Hf Hf O O O O Hf O Hf O O Hf O O O O O Nb O O Nb O O Sn O O O O Nb Nb O O O O Nb Nb O O Sn O O", "tags": "010011110010000101000110111100010010000011101100100010111111000110101101212112222211122112221222111211121121112222121111211121222112122222212111111111111111111111111111111", "positions_angstrom": [[7.958, 3.794, 7.798], [6.086, 8.418, 10.164], [5.118, 6.359, 5.498], [9.864, 5.05, 6.248], [2.896, 9.715, 9.68], [1.225, 3.048, 10.201], [4.352, 3.726, 10.266], [5.092, 9.732, 12.144], [9.252, 0.925, 7.95], [0.346, 1.408, 5.817], [3.034, 9.845, 14.098], [6.62, 9.999, 7.812], [1.799, 3.466, 8.761], [5.679, 4.941, 7.587], [5.818, 0.955, 5.639], [1.353, 8.254, 11.699], [1.825, 1.175, 6.494], [5.845, 8.368, 11.771], [1.164, 7.209, 6.705], [4.845, 2.131, 6.19], [5.746, 4.946, 5.954], [5.929, 3.547, 9.83], [7.647, 2.904, 12.009], [1.703, 10.051, 6.5], [2.181, 1.948, 10.963], [4.944, 7.162, 12.432], [8.059, 6.712, 11.992], [6.902, 5.587, 11.925], [5.318, 7.782, 7.828], [0.31, 5.913, 7.279], [3.46, 8.271, 6.153], [3.671, 2.563, 11.231], [8.858, 8.914, 8.979], [5.643, 9.071, 8.761], [2.713, 8.828, 11.017], [2.117, 8.838, 8.579], [7.311, 4.863, 5.49], [4.976, 3.59, 5.438], [1.847, 2.175, 7.782], [2.095, 8.552, 6.98], [9.566, 7.543, 9.564], [0.535, 9.453, 12.472], [7.793, 0.649, 10.338], [9.296, 1.217, 6.32], [5.04, 4.169, 20.855], [3.37, 3.848, 9.003], [4.357, 10.012, 9.079], [9.771, 6.56, 8.305], [8.509, 6.776, 10.461], [6.4, 3.652, 8.271], [5.002, 7.804, 6.228], [8.697, 2.614, 5.744], [0.4, 7.697, 10.507], [8.28, 0.032, 5.771], [10.298, 0.208, 10.287], [9.202, 0.852, 12.567], [4.33, 5.108, 11.089], [8.989, 0.044, 9.321], [7.788, 1.273, 11.879], [1.845, 7.41, 12.993], [6.719, 10.214, 6.175], [3.318, 1.574, 5.916], [5.481, 2.404, 7.7], [1.288, 1.432, 12.203], [0.072, 0.387, 11.891], [8.514, 4.124, 6.302], [2.368, 0.69, 9.979], [6.064, 8.851, 5.55], [5.324, 5.592, 12.253], [7.339, 8.142, 12.386], [1.253, 4.799, 8.012], [1.227, -0.026, 17.859], [6.405, 2.13, 22.652], [9.409, 9.129, 20.275], [7.87, 2.128, 24.044], [2.75, 6.801, 18.684], [4.6, 1.888, 14.194], [1.152, 5.63, 22.655], [1.153, 9.135, 22.652], [1.155, 2.133, 22.661], [9.128, 9.143, 22.454], [3.916, 7.384, 24.411], [1.143, 9.725, 16.342], [0.97, 1.582, 17.978], [1.219, 4.326, 17.836], [6.722, 3.876, 24.474], [3.88, 9.144, 22.455], [1.532, 3.036, 19.402], [9.805, 2.341, 15.783], [3.915, 3.882, 24.421], [5.292, 7.378, 22.945], [7.875, 5.627, 24.043], [6.71, 5.792, 19.245], [1.478, 7.383, 24.464], [9.131, 2.131, 22.462], [5.286, 0.38, 22.944], [0.822, 6.277, 19.153], [7.015, 4.333, 17.326], [2.915, 7.332, 15.688], [10.536, 0.383, 22.946], [7.812, -0.066, 20.174], [6.651, 8.781, 16.708], [6.292, 8.969, 20.044], [6.728, 7.378, 24.47], [3.841, 5.77, 20.327], [4.389, 2.485, 16.144], [7.875, 9.132, 24.04], [6.027, 3.766, 19.14], [10.253, 0.385, 20.832], [5.108, 0.084, 20.492], [2.625, 5.63, 24.04], [6.402, 9.13, 22.655], [2.623, 2.132, 24.049], [9.162, 3.882, 24.418], [10.278, 7.019, 17.595], [1.471, 0.38, 24.473], [8.199, 7.06, 15.894], [6.636, 1.021, 13.018], [5.073, 7.404, 20.753], [8.284, 9.835, 16.173], [9.162, 0.38, 24.419], [0.208, 7.508, 20.641], [7.586, 3.55, 20.508], [7.91, 5.698, 20.78], [6.719, 0.38, 24.47], [3.768, 0.743, 16.892], [3.913, 0.383, 24.417], [1.474, 3.884, 24.476], [10.54, 7.383, 22.942], [8.808, 1.87, 20.347], [3.998, 6.12, 17.044], [10.539, 3.88, 22.95], [7.851, 7.713, 20.826], [9.129, 5.633, 22.458], [9.167, 7.384, 24.411], [3.882, 5.628, 22.458], [2.624, 9.135, 24.039], [3.88, 2.135, 22.463], [5.287, 3.877, 22.949], [1.981, 4.867, 20.267], [6.404, 5.626, 22.659], [8.127, 6.088, 17.76], [9.312, 5.53, 19.394], [5.676, 9.621, 15.09], [0.081, 7.774, 14.998], [9.309, 4.663, 16.626], [4.396, 4.882, 18.605], [4.144, 0.615, 18.809], [3.207, 2.024, 19.626], [2.514, 10.047, 18.761], [8.173, 2.948, 16.615], [8.377, 2.176, 18.278], [7.864, 8.173, 18.337], [9.475, 5.888, 14.837], [7.99, 4.194, 14.414], [4.174, 4.456, 16.073], [10.371, 9.671, 18.45], [5.566, 9.571, 18.213], [0.805, 3.48, 16.117], [1.905, 8.387, 14.672], [5.713, 7.002, 16.873], [5.29, 4.426, 13.403], [9.269, 6.349, 12.95], [10.388, 3.113, 20.461], [6.688, 3.15, 13.679], [4.799, 0.049, 13.834], [6.64, 2.33, 15.538], [0.67, 4.817, 14.808], [9.779, 8.712, 16.656], [2.323, 2.636, 15.685], [5.351, 2.191, 18.087]]}, "run_times": ["melt and quench of 2 cells with the learned potential PET-MAD, 64 runs (171 atoms): 3,361 to 6,929 s each on 4 vCPUs (AMD EPYC, Intel Xeon).", "r²SCAN relaxation, 128 runs (171 atoms): 155 to 892 s each on 16 vCPUs (AMD EPYC, Intel Xeon).", "HSE06 single point, 4 runs (171 atoms): 633 to 824 s each on 16 vCPUs (AMD EPYC, Intel Xeon)."]}